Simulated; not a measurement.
{"formula": "YCuSnSe2S", "space_group": "Cmcm", "property": "Seebeck coefficient against doping and temperature", "of": {"carriers": "electrons"}, "method": {"name": "Boltzmann equation at a constant relaxation time, on HSE06's bands with spin–orbit coupling, as our own script fitted them to its levels and r²SCAN's", "program": "The DFT code and BoltzTraP2 26.3.1", "known_error": "In our only tests with gaps over 1 eV in r²SCAN, on three oxides and TiCoSb, whose gaps reach 2.2 eV, it fell short of all 14 measured coefficients, typically by a third. Our checks add no k-points between the lines that a note describes, so a value can occasionally be off by several times what they show, above all where many bands cross near an edge, as in a supercell."}, "notes": ["Each mass is that of one parabolic band with as many electrons and the same conductivity or Seebeck coefficient.", "The values without an axis are for grains of all orientations side by side.", "While one sign of carrier conducts, the coefficient depends on how the relaxation time changes with energy, and not on its length. The second set of values has scattering in proportion to the density of states, which in doped crystals missed measurements by more, nearly always falling short, and sometimes had the wrong sign.", "The highest power factor is sought among the dopings of 10¹⁷ to 10²¹ per cm³ that give the coefficient the carriers' own sign, and leave the Fermi level within 0.5 eV of the gap.", "Doping only moves the Fermi level in the static crystal's bands, which is crude at 10²¹ per cm³. Phonon drag and polarons are left out, and whether the crystal can be so doped or so heated isn't calculated.", "The remaining notes are on the crystal's structure and ground state.", "r²SCAN puts Cu's and Ag's filled d levels too high, so such a compound's gap is typically 0.6 to 1.1 eV too narrow, and can close."], "structure": {"cell": {"a": 3.982, "b": 13.291, "c": 10.252}, "sites": [["Y", "4a", 0, 0, 0], ["Cu", "4c", 0, 0.4762, 0.25], ["Sn", "4c", 0, 0.7471, 0.25], ["Se", "8f", 0, 0.3556, 0.0689], ["S", "4c", 0, 0.0743, 0.25]], "relaxed_in": "r²SCAN", "starting_structure": "a calculated one from the Open Quantum Materials Database"}, "values": {"net_doping_per_cm3": [1e+18, 1e+19, 1e+20, 1e+21], "seebeck_coefficient_microvolt_per_K": {"300 K": [-628, -430, -239, -75], "600 K": [-709, -511, -314, -128], "900 K": [-750, -551, -353, -160]}, "seebeck_coefficient_with_scattering_by_density_of_states_microvolt_per_K": {"300 K": [-556, -360, -182, -58], "600 K": [-666, -468, -275, -104], "900 K": [-716, -517, -321, -134]}, "seebeck_coefficient_by_axis_microvolt_per_K": {"a": {"300 K": [-635, -438, -245, -72], "600 K": [-706, -507, -310, -117], "900 K": [-740, -542, -344, -147]}, "b": {"300 K": [-618, -420, -230, -66], "600 K": [-698, -499, -302, -117], "900 K": [-738, -539, -341, -149]}, "c": {"300 K": [-627, -430, -247, -132], "600 K": [-770, -572, -377, -198], "900 K": [-817, -619, -421, -222]}}, "conductivity_over_relaxation_time_1e18_per_ohm_m_s": {"300 K": [0.042, 0.42, 4.1, 34], "600 K": [0.036, 0.36, 3.6, 32], "900 K": [0.032, 0.32, 3.2, 29]}, "conductivity_over_relaxation_time_by_axis_1e18_per_ohm_m_s": {"a": {"300 K": [0.065, 0.65, 6.4, 57], "600 K": [0.057, 0.57, 5.6, 50], "900 K": [0.049, 0.49, 4.8, 43]}, "b": {"300 K": [0.052, 0.51, 4.9, 37], "600 K": [0.041, 0.41, 4.0, 33], "900 K": [0.034, 0.34, 3.4, 30]}, "c": {"300 K": [0.0097, 0.096, 0.91, 9.2], "600 K": [0.011, 0.11, 1.1, 13], "900 K": [0.013, 0.13, 1.3, 15]}}, "undoped_seebeck_coefficient_microvolt_per_K": {"900 K": -300}, "undoped_seebeck_coefficient_with_scattering_by_density_of_states_microvolt_per_K": {"900 K": 287}, "undoped_seebeck_coefficient_by_axis_microvolt_per_K": {"a": {"900 K": -383}, "b": {"900 K": -132}, "c": {"900 K": -522}}, "undoped_conductivity_over_relaxation_time_1e18_per_ohm_m_s": {"900 K": 6.5e-05}, "undoped_conductivity_over_relaxation_time_by_axis_1e18_per_ohm_m_s": {"a": {"900 K": 9.3e-05}, "b": {"900 K": 7.7e-05}, "c": {"900 K": 2.4e-05}}, "undoped_carriers_of_each_sign_per_cm3": {"900 K": 1200000000000000.0}, "fermi_level_above_the_conduction_band_bottom_eV": {"300 K": [-0.12, -0.06, 0.01, 0.12], "600 K": [-0.3, -0.18, -0.06, 0.1], "900 K": [-0.5, -0.32, -0.14, 0.07]}, "conductivity_mass_in_electron_masses": {"300 K": [0.67, 0.67, 0.69, 0.82], "600 K": [0.78, 0.78, 0.79, 0.88], "900 K": [0.88, 0.88, 0.89, 0.97]}, "seebeck_mass_in_electron_masses": {"300 K": [2.8, 2.8, 2.9, 2.6], "600 K": [2.7, 2.7, 2.6, 2.4], "900 K": [2.4, 2.4, 2.4, 2.2]}, "highest_power_factor_over_relaxation_time_1e10_W_per_m_K2_s": {"300 K": 28, "600 K": 56, "900 K": 76}, "doping_at_that_power_factor_per_cm3": {"300 K": 3e+20, "600 K": 6e+20, "900 K": 8e+20}, "seebeck_coefficient_at_that_power_factor_microvolt_per_K": {"300 K": -156, "600 K": -169, "900 K": -176}, "gap_of_these_bands_eV": 1.97}, "ground_state": {"method": "r²SCAN", "program": "dft", "energy_above_hull_meV_per_atom": 67, "magnetic_order": "none"}, "notes_on_the_results": {"notes": ["The bands are r²SCAN's, corrected by a fit to HSE06's own levels at 51 k-points. Near the edges the fit misses a point that is left out of it by about 9 meV, on average.", "The bands have a gap of 1.97 eV, against a gap of 1.43 eV in r²SCAN with spin–orbit coupling.", "Within 0.3 eV of their bottom, the conduction bands have minima at the zone-boundary point k = (0.5, 0.5, 0) (2 valleys) and at the zone-boundary point k = (0, 1, 0) (one valley, 0.02 eV higher). Here k is in the reciprocal axes of the conventional cell. Valleys with a barrier of under 15 meV between them count as one. Where two bands cross, the interpolation can make the crossing look like a valley.", "The sums count the calculated bands' states within 1.2 eV of the band edges, with BoltzTraP2's limit on the Fermi function's argument (fd._FD_XMAX) set to 60. For the second set, our script finds the mean squared velocity at each energy in bins of 0.005 meV, on up to eight randomly shifted k-meshes.", "BoltzTraP2 interpolated the bands from 620 k-points that symmetry leaves distinct, and misses further points near the edges by about 2 meV. The crystal's lattice planes lie up to 10.3 Å apart, so each k-point near a band edge was put on a line of 12 across the zone, at right angles to those planes. As a check, the sums were repeated with lines of half as many, and with a Fourier series that is smoother from one line to the next, each time with other random shifts. That changes the given tables of Seebeck coefficients and conductivities by 4% or less, with a coefficient's size taken as at least 86 μV/K and at most 500.", "The undoped values hang on the gap, and the coefficient above all on the assumption that electrons and holes have the same relaxation time. At 900 K the two sets disagree even in its sign, so the bands alone don't settle it. At 900 K they hold only for a perfect crystal, since a real one's defects can outnumber so few carriers. At 300 and 600 K so few carriers cross the gap that they aren't given."]}, "run_times": {"this_property": ["r²SCAN+SOC single point with band energies, 7 runs (12 atoms, 48 k-points): from 8 s (bands at 8 k-points) to 77 s (bands at 82 k-points) on 16 vCPUs, summing to 3.7 min.", "Gaussian-process model of a hybrid's correction to the bands, 4 runs: 2 s each on 4 vCPUs (AMD EPYC), summing to 8 s.", "HSE06+SOC single point with band energies, 4 runs (12 atoms, 20 k-points, light settings): from 1.8 min (bands at 9 k-points) to 2.6 min (bands at 12 k-points) on 32 vCPUs (Intel Xeon), summing to 8.5 min.", "r²SCAN+SOC single point with band energies, 4 runs (12 atoms, 48 k-points): from 34 s (bands at 80 k-points) to 54 s (bands at 79 k-points) on 16 vCPUs (Intel Xeon), summing to 3.1 min.", "BoltzTraP2, band interpolation and Boltzmann transport, 3 runs (12 atoms, 14 bands): from 17 s to 19 s (both of those: 620 irreducible k-points) on 4 vCPUs (AMD EPYC), summing to 54 s.", "BoltzTraP2, band interpolation and search for valleys (12 atoms, 14 bands, 308 irreducible k-points): 4 s on 4 vCPUs (AMD EPYC).", "Together these used 6.4 vCPU-hours."]}}